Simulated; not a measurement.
{"title": "Co-reactant's ligand exchange, on AlN(10-10), with one NH₂ on each top Al and one H on each top N: first AlEt₃ monomer binds at N–H and loses Et as C₂H₆; and in this step NH₃ replaces the grafted group's Et with NH₂, releasing C₂H₆, helped by one NH₃ from the gas, which passes the proton on", "sort": "co-reactant's ligand exchange", "process": "Steps of this sort occur in a co-reactant's half-cycle of atomic layer deposition. These molecules and this surface are one of many combinations that were calculated for comparison, and need not be a working process.", "equation": "N–AlEt₂* + NH₃ + NH₃ → N–AlEt(NH₂)* + C₂H₆ + NH₃", "notation": "A star marks what is bound to the surface. The atoms before a grafted atom count the surface's hydrogens that its ligands have taken, and it may be bonded to more. Et is ethyl. Energies from the gas include the helping molecule's own adsorption.", "surface": "AlN(10-10), with one NH₂ on each top Al and one H on each top N, carrying the product of N–H* + AlEt₃ → N–AlEt₂* + C₂H₆. Its Al atom is bonded to one N and one NH₂ of the face's own", "molecules": ["AlEt₃, triethylaluminium", "NH₃, ammonia", "C₂H₆, ethane"], "series": [{"series": "on several surfaces: first AlEt₃ monomer binds at X–H and loses Et as C₂H₆; and in this step NH₃ replaces the grafted group's Et with NH₂, releasing C₂H₆, helped by one NH₃ from the gas, which passes the proton on", "what_changes": "the surface", "here": "AlN(10-10), with one NH₂ on each top Al and one H on each top N"}, {"series": "on AlN(10-10), with one NH₂ on each top Al and one H on each top N: first AlL₃ binds at N–H and loses L as HL; and in this step NH₃ replaces the grafted group's L with NH₂, releasing HL, helped by one NH₃ from the gas, which passes the proton on", "what_changes": "the ligand L", "here": "Et"}, {"series": "on AlN(10-10), with one NH₂ on each top Al and one H on each top N: first AlEt₃ monomer binds at N–H and loses Et as C₂H₆; and in this step NH₃ replaces the grafted group's Et with NH₂, releasing C₂H₆, with or without a helper, whose own adsorption counts in energies from the gas", "what_changes": "the helping molecule", "here": "one NH₃ from the gas, which passes the proton on"}], "method": {"slab": "The slab was cut from the bulk crystal, with 4 bilayers and the same ending on its back. That and the lowest 2 bilayers are held. The best arrangements from annealing with the learned potential PET-MAD-S were at most 0.01 eV lower in DFT. The cell has r²SCAN+rVV10's own lattice constants. For this record DFT relaxed all but the 72 held atoms of the slab's 158 (Al₄₉C₄H₄₅N₆₀), in a periodic cell of 10.56 by 9.95 Å at 118° (0.93 nm²) that is 30 Å high.", "dft": "Plane-wave PAW DFT in our DFT code, with a cutoff of 510 eV (around which the plane waves fade out), the Γ point alone, Gaussian smearing of 0.01 eV and a dipole correction. Each gas is one molecule in a box, at the same cutoff. Structures were converged on r²SCAN+rVV10's own forces, to 0.03 eV/Å unless a doubt says otherwise, by our optimiser, in which a learned potential only chooses the next point. Each energy is then a single point with a search for lower electronic states, magnetic ones included. The values in HSE06-D3(BJ), rev-vdW-DF2, RPBE and ωB97M-V are such single points on r²SCAN+rVV10's structures, and not those methods' own minima or saddles. RPBE has no dispersion term, so can put a state that dispersion binds, as it does a large adsorbed molecule, far too high.", "search": "Paths were searched with the potential PET-MAD (PET-MAD-S 1.6, learned from r²SCAN without spin), with D3(BJ) added. From 2 choices of reacting atoms it relaxed 224 poses with the bonds half made, tried to climb from 34 of them to saddles, and drove the bonds from 20 other starts, and found 35 paths, repeats included. A second learned potential made 169 further searches for saddles and relaxed 200 poses of the adsorbed gas. The path that is given began as the second potential's proposal. 6 of the lowest paths were then tried in DFT. The record gives one that runs downhill from the gas if there is one, and otherwise the lowest, preferring those without side reactions. Each saddle has a negative curvature in DFT, and was followed down on both sides. A lower path, or another reaction altogether, may exist. Any barrier between the gas and the path's start wasn't searched for in DFT.", "zero_point_terms": "They are harmonic, from the vibrations of 16 atoms at and around the reacting bonds, with all the others held. Each is for r²SCAN+rVV10's own states, and needn't suit a method whose value is between others. None is given for a value whose free molecule isn't wholly among those atoms.", "warnings": "The optimiser's points go through the program's interface for dynamics, which can warn of a trajectory's energy whenever the search jumps to an unrelated structure. A real change of electronic state at a given structure shows against its single point, and is then listed as a doubt."}, "known_errors": ["This sort of step missed our check against measurements. Against 4 measured apparent activation energies, of silanes with silica's OH and of water with Al–CH₃, with zero-point terms added, r²SCAN+rVV10 was off by 0.27 eV on average (31% of their mean size), and too low in 2. On the same structures the error was 0.26 eV (30%) in HSE06-D3(BJ), 0.28 eV (33%) in rev-vdW-DF2, 0.48 eV (56%) in RPBE. Of 5 differences over 0.3 eV between those cases, r²SCAN+rVV10 had the right sign in 3, and was off by 0.45 eV (55%) on average. One reference was measured in supercritical CO₂, and one is our slope through two measured rates. No barrier of a metal precursor, or on a nitride, was checked. As a rough test of energies, one molecule's ligand exchanges in r²SCAN+rVV10 released this share of a whole cycle's measured heat, which includes the film's condensation: 72% for Al₂O₃.", "In 97 random steps of this kind, searched with one potential, a second search with twice the tries found a path more than 0.1 eV lower, or one with no barrier, in 16, where barriers averaged 0.9 eV. Three slower ones hadn't ended, and neither search can find a mechanism that wasn't among its routes.", "On our structures, mostly of non-metals, VASP's single points repeated 133 of r²SCAN+rVV10's barriers to 0.008 eV on average (1% of their mean size), and 159 reaction energies to 0.012 eV (1%). A finer k-mesh moved such values by under 0.01 eV on average (under 1%), and by 0.17 eV at most.", "Energies are electronic ones, extrapolated to no smearing, with no zero-point, thermal or entropy terms and no spin–orbit coupling. They hold for this slab and coverage, and the slab's size wasn't varied for this case."], "doubts": ["Some of these results are doubtful; see the notes after them."], "reacting_bonds": {"site_and_mechanism": "at the grafted Al, with NH₃ passing the proton on", "bonds_to_form": ["H160–N163", "H164–C153", "Al144–N159"], "bonds_to_break": ["N163–H164", "N159–H160", "Al144–C153"]}, "outcome": "One saddle was found on the path.", "values": [{"quantity": "barrier", "definition": "The energy of the saddle less that of the adsorbed complex. The path itself starts 0.76 eV above the latter, and no barrier between those two was calculated.", "eV": {"r²SCAN+rVV10": 1.76, "HSE06-D3(BJ)": 1.92, "rev-vdW-DF2": 1.69, "RPBE": 1.3, "ωB97M-V": 2.0}, "agreement": "The slab's 4 methods with dispersion span 0.31 eV, or 18% of r²SCAN+rVV10's value.", "zero_point_term_to_add_eV": {"r²SCAN+rVV10": -0.06}}, {"quantity": "saddle's energy from the gas", "definition": "The energy of the saddle less that of the reactants apart. It's negative where the saddle lies below the gas's level.", "eV": {"r²SCAN+rVV10": 0.89, "HSE06-D3(BJ)": 1.06, "rev-vdW-DF2": 0.9, "RPBE": 1.27, "ωB97M-V": 1.17}, "agreement": "The slab's 4 methods with dispersion agree on the sign, and span 0.28 eV, or 31% of r²SCAN+rVV10's value. RPBE, without dispersion, has the same sign as r²SCAN+rVV10.", "zero_point_term_to_add_eV": {"r²SCAN+rVV10": 0.08}}, {"quantity": "reverse barrier", "definition": "The energy of the saddle less that of the path's end.", "eV": {"r²SCAN+rVV10": 2.43, "HSE06-D3(BJ)": 2.5, "rev-vdW-DF2": 2.37, "RPBE": 2.37, "ωB97M-V": 2.64}, "agreement": "The slab's 4 methods with dispersion span 0.27 eV, or 11% of r²SCAN+rVV10's value.", "zero_point_term_to_add_eV": {"r²SCAN+rVV10": -0.08}}, {"quantity": "adsorption energy", "definition": "The energy of the adsorbed complex less that of the reactants apart. It's negative where the gas binds, before it reacts. Only places near the reacting sites were searched.", "eV": {"r²SCAN+rVV10": -0.87, "HSE06-D3(BJ)": -0.86, "rev-vdW-DF2": -0.79, "RPBE": -0.03, "ωB97M-V": -0.82}, "agreement": "The slab's 4 methods with dispersion agree on the sign, and span 0.08 eV, or 9% of r²SCAN+rVV10's value.", "zero_point_term_to_add_eV": {"r²SCAN+rVV10": 0.14}}, {"quantity": "reaction energy", "definition": "The energy of the products apart less that of the reactants apart. It's negative where the step releases energy. The surface after was relaxed from this path's end, and may not be in its lowest form.", "eV": {"r²SCAN+rVV10": -0.7, "HSE06-D3(BJ)": -0.63, "rev-vdW-DF2": -0.74, "RPBE": -1.3, "ωB97M-V": -0.63}, "agreement": "The slab's 4 methods with dispersion agree on the sign, and span 0.11 eV, or 16% of r²SCAN+rVV10's value. RPBE, without dispersion, has the same sign as r²SCAN+rVV10."}, {"quantity": "reaction energy to the lowest product found", "definition": "The same equation's energy, to the lowest product of a separate search over sites and conformers, which a learned potential proposed and DFT relaxed. No path to that product was calculated. This case's series take this value. Its route or site, before it relaxed: at the grafted Al, with NH₃ passing the proton on. In it Al144 is bonded to N159, N94, N103 and C146; N159 is bonded to H161, H162 and Al144.", "eV": {"r²SCAN+rVV10": -1.29, "HSE06-D3(BJ)": -1.24, "rev-vdW-DF2": -1.24, "RPBE": -1.39, "ωB97M-V": -1.23}, "agreement": "The slab's 4 methods with dispersion agree on the sign, and span 0.06 eV, or 5% of r²SCAN+rVV10's value. RPBE, without dispersion, has the same sign as r²SCAN+rVV10."}, {"quantity": "reaction energy before anything leaves", "definition": "The energy of the path's end less that of the reactants apart.", "eV": {"r²SCAN+rVV10": -1.54, "HSE06-D3(BJ)": -1.44, "rev-vdW-DF2": -1.47, "RPBE": -1.1, "ωB97M-V": -1.47}, "agreement": "The slab's 4 methods with dispersion agree on the sign, and span 0.10 eV, or 6% of r²SCAN+rVV10's value. RPBE, without dispersion, has the same sign as r²SCAN+rVV10.", "zero_point_term_to_add_eV": {"r²SCAN+rVV10": 0.16}}, {"quantity": "desorption energy of what leaves", "definition": "The energy of the products apart less that of the path's end. It includes the surface's relaxation afterwards, and no barrier to it was searched for.", "eV": {"r²SCAN+rVV10": 0.83, "HSE06-D3(BJ)": 0.82, "rev-vdW-DF2": 0.73, "RPBE": -0.21, "ωB97M-V": 0.84}, "agreement": "The slab's 4 methods with dispersion agree on the sign, and span 0.11 eV, or 13% of r²SCAN+rVV10's value. RPBE, without dispersion, has the opposite sign to r²SCAN+rVV10."}], "rate_constants": {"about": "log₁₀ of rates in s⁻¹ over one saddle at one site, by harmonic transition-state theory. Each takes its method's energies, and r²SCAN+rVV10's quantum vibrations of the atoms that the zero-point terms cover, with those under 50 cm⁻¹ raised to that. The spread is that of the methods with dispersion. It isn't the whole error, since tunnelling, other paths, anharmonic motion and the other atoms' entropy are left out. None is given where a barrier is too low for the theory, or from a molecule that the method binds by under 3kT. They haven't been checked against measurements, and aren't rates of growth or etching.", "tables": [{"of": "From the adsorbed complex over the saddle. The molecule can desorb instead, so this doesn't rank gases by how readily they react.", "rates": [{"celsius": 100, "log10_per_second": {"r²SCAN+rVV10": -11.8, "HSE06-D3(BJ)": -14.0, "rev-vdW-DF2": -10.9, "RPBE": null, "ωB97M-V": -15.0}, "spread_in_decades": 4.1}, {"celsius": 200, "log10_per_second": {"r²SCAN+rVV10": -7.1, "HSE06-D3(BJ)": -8.9, "rev-vdW-DF2": -6.4, "RPBE": null, "ωB97M-V": -9.7}, "spread_in_decades": 3.3}, {"celsius": 300, "log10_per_second": {"r²SCAN+rVV10": -4.1, "HSE06-D3(BJ)": -5.5, "rev-vdW-DF2": -3.5, "RPBE": null, "ωB97M-V": -6.2}, "spread_in_decades": 2.7}, {"celsius": 400, "log10_per_second": {"r²SCAN+rVV10": -2.0, "HSE06-D3(BJ)": -3.2, "rev-vdW-DF2": -1.4, "RPBE": null, "ωB97M-V": -3.7}, "spread_in_decades": 2.3}]}, {"of": "Backwards from the path's end over the saddle. The molecule can desorb instead, so this doesn't rank gases by how readily they react.", "rates": [{"celsius": 100, "log10_per_second": {"r²SCAN+rVV10": -20.0, "HSE06-D3(BJ)": -20.9, "rev-vdW-DF2": -19.1, "RPBE": null, "ωB97M-V": -22.8}, "spread_in_decades": 3.7}, {"celsius": 200, "log10_per_second": {"r²SCAN+rVV10": -13.3, "HSE06-D3(BJ)": -14.1, "rev-vdW-DF2": -12.7, "RPBE": null, "ωB97M-V": -15.6}, "spread_in_decades": 2.9}, {"celsius": 300, "log10_per_second": {"r²SCAN+rVV10": -9.0, "HSE06-D3(BJ)": -9.7, "rev-vdW-DF2": -8.5, "RPBE": null, "ωB97M-V": -10.9}, "spread_in_decades": 2.4}, {"celsius": 400, "log10_per_second": {"r²SCAN+rVV10": -6.0, "HSE06-D3(BJ)": -6.5, "rev-vdW-DF2": -5.6, "RPBE": null, "ωB97M-V": -7.6}, "spread_in_decades": 2.0}]}]}, "states": {"about": "All of these are r²SCAN+rVV10's, unless a key names another method. An atom's number is its place in the cell, and a bonded neighbour is any atom within about 1.3 times the sum of the covalent radii, which at a saddle can be a mere contact. Energies count from the surface before the step, with any arriving gas far away. An imaginary wavenumber is from DFT's curvature along a direction that the optimiser's model gave, so its size is a lower limit. Stiff vibrations are the harmonic ones above 1300 cm⁻¹, of the atoms around the reacting bonds alone. A slab's gap and edges are those of the whole thin slab at its k-points, surface states and underside included, so they aren't the material's own. Where a molecule has no bound empty level, its LUMO is a state of its box. The dipole is the whole cell's, and is positive where its positive end is on top.", "in_order": [{"state": "the surface before the step", "is": "a minimum", "lengths_Å": {"Al144–C153": 2.02}, "stiff_vibrations_per_cm": [1443, 2958, 3011], "bonded_neighbours_Å": {"Al144": "N94 1.96, N103 1.96, C146 2.01, C153 2.02", "C153": "H158 1.10, H157 1.10, C152 1.54, Al144 2.02"}, "bader_charges_e": {"Al144": 2.42, "C153": -0.62}, "gap_eV": {"r²SCAN+rVV10": 4.19, "HSE06-D3(BJ)": 4.94}, "band_edges_from_the_vacuum_eV": {"r²SCAN+rVV10": {"highest_filled": -5.56, "lowest_empty": -1.38}, "HSE06-D3(BJ)": {"highest_filled": -6.2, "lowest_empty": -1.27}}, "dipole_e_Å": -0.15}, {"state": "the first arriving gas", "is": "a molecule of NH₃", "lengths_Å": {"N159–H160": 1.01}, "stiff_vibrations_per_cm": [1669, 1671, 3472, 3592, 3593], "bonded_neighbours_Å": {"N159": "H161 1.01, H160 1.01, H162 1.01", "H160": "N159 1.01"}, "bader_charges_e": {"N159": -1.05, "H160": 0.35}, "homo_lumo_gap_eV": {"r²SCAN+rVV10": 6.23, "HSE06-D3(BJ)": 6.76}}, {"state": "the second arriving gas", "is": "a molecule of NH₃", "lengths_Å": {"N163–H164": 1.01}, "stiff_vibrations_per_cm": [1669, 1671, 3472, 3592, 3593], "bonded_neighbours_Å": {"N163": "H165 1.01, H164 1.01, H166 1.01", "H164": "N163 1.01"}, "bader_charges_e": {"N163": -1.05, "H164": 0.35}, "homo_lumo_gap_eV": {"r²SCAN+rVV10": 6.23, "HSE06-D3(BJ)": 6.76}}, {"state": "the adsorbed complex", "is": "a minimum off the path, the lowest that was found with the gas whole, which may lie at another site", "energy_eV": -0.87, "lengths_Å": {"H160–N163": 5.06, "N163–H164": 1.02, "N159–H160": 1.01, "N163–H111": 2.1, "H164–N112": 2.21}, "bonded_neighbours_Å": {"H111": "N109 1.02", "N112": "H114 1.01, H113 1.03, Al90 1.84", "N159": "H160 1.01, H162 1.02, H161 1.02", "H160": "N159 1.01", "N163": "H165 1.01, H166 1.01, H164 1.02", "H164": "N163 1.02"}, "bader_charges_e": {"H111": 0.41, "N112": -1.58, "N159": -1.11, "H160": 0.35, "N163": -1.11, "H164": 0.4, "sum over the atoms from the gas": 0.01}, "gap_eV": {"r²SCAN+rVV10": 4.19, "HSE06-D3(BJ)": 4.94}, "dipole_e_Å": 0.03}, {"state": "the path's start", "is": "a minimum", "energy_eV": -0.11, "lengths_Å": {"H160–N163": 1.81, "H164–C153": 3.46, "Al144–N159": 2.05, "N163–H164": 1.02, "N159–H160": 1.06, "Al144–C153": 2.05}, "other_bonds_since_the_reactants": "N109–Al144 formed, and N94–Al144 parted"}, {"state": "the saddle", "is": "a saddle", "energy_eV": 0.89, "lengths_Å": {"H160–N163": 1.05, "H164–C153": 1.6, "Al144–N159": 1.89, "N163–H164": 1.18, "N159–H160": 1.83, "Al144–C153": 2.33}, "angles_deg": {"H164–N163–H160": 95, "N159–H160–N163": 138, "N163–H164–C153": 163, "Al144–C153–H164": 75, "H160–N159–Al144": 100, "C153–Al144–N159": 90}, "imaginary_wavenumber_per_cm": 684, "bonded_neighbours_Å": {"Al144": "N159 1.89, N103 1.97, N109 2.13, C146 2.01, C153 2.33", "C153": "H158 1.10, H157 1.10, C152 1.53, Al144 2.33", "N159": "H162 1.01, H161 1.01, Al144 1.89", "H160": "N163 1.05", "N163": "H166 1.01, H165 1.03, H160 1.05, H164 1.18", "H164": "N163 1.18"}, "bader_charges_e": {"Al144": 2.47, "C153": -0.5, "N159": -1.46, "H160": 0.49, "N163": -1.16, "H164": 0.46}, "gap_eV": {"r²SCAN+rVV10": 3.57, "HSE06-D3(BJ)": 4.2}, "dipole_e_Å": 0.15, "other_bonds_since_the_reactants": "N109–Al144 formed, and N94–Al144 parted"}, {"state": "the path's end", "is": "a minimum", "energy_eV": -1.54, "lengths_Å": {"H160–N163": 1.02, "H164–C153": 1.09, "Al144–N159": 1.82, "N163–H164": 3.97, "N159–H160": 2.25, "Al144–C153": 4.24}, "bonded_neighbours_Å": {"Al144": "N159 1.82, N103 1.92, N109 1.95, C146 1.97", "C153": "H164 1.09, H157 1.09, H158 1.09, C152 1.52", "N159": "H161 1.01, H162 1.01, Al144 1.82", "H160": "N163 1.02", "N163": "H166 1.01, H160 1.02, H165 1.02", "H164": "C153 1.09"}, "bader_charges_e": {"Al144": 2.48, "C153": 0.04, "N159": -1.53, "H160": 0.4, "N163": -1.14, "H164": -0.01}, "gap_eV": {"r²SCAN+rVV10": 3.96, "HSE06-D3(BJ)": 4.72}, "dipole_e_Å": 0.15, "other_bonds_since_the_reactants": "N109–Al144 formed, and N94–Al144 parted"}, {"state": "the surface after the step", "is": "a minimum", "lengths_Å": {"Al144–N159": 1.8}, "stiff_vibrations_per_cm": [1572, 3565, 3648], "bonded_neighbours_Å": {"Al144": "N159 1.80, N103 1.91, N109 1.97, C146 1.98", "N159": "H161 1.01, H162 1.01, Al144 1.80"}, "bader_charges_e": {"Al144": 2.48, "N159": -1.56}, "gap_eV": {"r²SCAN+rVV10": 3.94, "HSE06-D3(BJ)": 4.67}, "band_edges_from_the_vacuum_eV": {"r²SCAN+rVV10": {"highest_filled": -5.26, "lowest_empty": -1.32}, "HSE06-D3(BJ)": {"highest_filled": -5.85, "lowest_empty": -1.18}}, "dipole_e_Å": 0.01, "other_bonds_since_the_reactants": "N109–Al144 formed, and N94–Al144 parted"}, {"state": "the first leaving gas", "is": "a molecule of C₂H₆", "lengths_Å": {"H164–C153": 1.09}, "stiff_vibrations_per_cm": [1406, 1503, 1503, 3029, 3093, 3095], "bonded_neighbours_Å": {"C153": "H158 1.09, H164 1.09, H157 1.09, C152 1.52", "H164": "C153 1.09"}, "bader_charges_e": {"C153": 0.06, "H164": -0.02}, "homo_lumo_gap_eV": {"r²SCAN+rVV10": 8.37, "HSE06-D3(BJ)": 8.77}}, {"state": "the second leaving gas", "is": "a molecule of NH₃", "lengths_Å": {"H160–N163": 1.01}, "stiff_vibrations_per_cm": [1669, 1670, 3471, 3592, 3593], "bonded_neighbours_Å": {"H160": "N163 1.01", "N163": "H160 1.01, H165 1.01, H166 1.01"}, "bader_charges_e": {"H160": 0.35, "N163": -1.05}, "homo_lumo_gap_eV": {"r²SCAN+rVV10": 6.23, "HSE06-D3(BJ)": 6.76}}]}, "structures": {"about": "Positions in Å of the reacting groups and the atoms that hold them, with the vacuum along +z. The slab is periodic in its plane, so two bonded atoms may be printed a cell apart. The minima and saddles are r²SCAN+rVV10's.", "the path's start": "N103 1.09 8.16 19.25; N109 3.48 9.94 19.35; Al144 2.27 8.70 20.71; C146 3.94 7.58 21.06; C152 1.53 8.11 23.62; C153 1.14 7.81 22.16; H154 2.61 8.01 23.78; H155 1.26 9.13 23.90; H156 1.04 7.46 24.35; H157 0.06 7.99 22.04; H158 1.26 6.72 21.99; N159 1.54 10.51 21.36; H160 0.50 10.36 21.28; H161 1.73 10.63 22.35; H162 1.74 11.40 20.91; N163 -1.26 10.08 20.96; H164 -1.48 9.24 20.42; H165 -1.53 10.90 20.40; H166 -1.86 10.06 21.77", "the saddle": "N103 1.04 8.29 19.27; N109 3.46 9.92 19.34; Al144 2.20 8.92 20.73; C146 3.55 7.50 21.21; C152 0.77 8.24 23.59; C153 0.52 8.04 22.09; H154 1.84 8.31 23.80; H155 0.32 9.17 23.96; H156 0.38 7.44 24.22; H157 -0.55 7.80 21.94; H158 1.00 7.10 21.77; N159 2.18 10.52 21.73; H160 0.42 10.99 21.54; H161 2.03 10.38 22.73; H162 2.93 11.19 21.66; N163 -0.51 10.51 21.44; H164 -0.07 9.41 21.52; H165 -0.96 10.82 20.57; H166 -1.12 10.72 22.22", "the path's end": "N103 1.03 8.26 19.30; N109 3.55 10.00 19.34; Al144 2.41 8.90 20.47; C146 3.51 7.42 21.16; C152 1.32 4.37 22.29; C153 0.45 5.26 21.41; H154 2.35 4.72 22.31; H155 0.96 4.35 23.32; H156 1.34 3.34 21.93; H157 -0.58 4.90 21.40; H158 0.81 5.28 20.38; N159 1.67 10.00 21.72; H160 -0.55 9.72 21.50; H161 1.93 9.92 22.69; H162 1.42 10.96 21.55; N163 -1.40 9.70 20.94; H164 0.43 6.29 21.78; H165 -1.45 10.61 20.47; H166 -2.19 9.67 21.58"}, "notes_on_the_results": {"doubts": ["The path's start lies 0.76 eV above the adsorbed complex. No path up to it was converged, so a higher saddle may lie there. Or a much easier way may start from that complex.", "Another proposed path, which might be lower, came to nothing in DFT. It reacted in another way first."]}, "run_times": ["search for the lowest product with the learned potential PET-MAD and D3(BJ), 2 runs (166 atoms): 729 to 977 s each on 16 vCPUs (AMD EPYC).", "first guesses at the step's saddles with the learned potential PET-MAD and D3(BJ), 2 runs (166 atoms): 471 to 566 s each on 16 vCPUs (Intel Xeon).", "relaxations with a learned potential, and not DFT, 3 runs (154 to 166 atoms): 44 to 84 s each on one shared H100.", "checks of the proposed structures with the learned potential PET-MAD and D3(BJ), 3 runs (166 atoms): 60 to 2,783 s each on 8 vCPUs (AMD EPYC, Intel Xeon).", "r²SCAN+rVV10 relaxation in our DFT code, with the learned potential PET-MAD choosing the steps, 16 runs (144 to 166 atoms): 33 to 162 s each on 16 vCPUs (AMD EPYC, Intel Xeon).", "r²SCAN+rVV10 single point in our DFT code, with a search for lower electronic states, 19 runs (144 to 166 atoms): 32 to 166 s each on 16 vCPUs (AMD EPYC, Intel Xeon).", "r²SCAN+rVV10 relaxation of a molecule in our DFT code, with the learned potential PET-MAD choosing the steps, 5 runs (4 to 22 atoms): 14 to 67 s each on 8 vCPUs (AMD EPYC, Intel Xeon).", "r²SCAN+rVV10 single point of a molecule in our DFT code, with a search for lower electronic states, 5 runs (4 to 22 atoms): 14 to 56 s each on 8 vCPUs (AMD EPYC, Intel Xeon).", "search for the step's paths with the learned potential PET-MAD and D3(BJ) (166 atoms): 15,372 s on 16 vCPUs (AMD EPYC).", "searches for saddles and their ends with a learned potential, and not DFT, 3 runs (166 atoms): 52 to 1,273 s each on one shared H100.", "turning groups about their bonds, with no energies: 4 s on 4 vCPUs (Intel Xeon).", "r²SCAN+rVV10 search for saddles and their ends in our DFT code, with the learned potential PET-MAD choosing the steps (166 atoms): 3,129 s on 16 vCPUs (Intel Xeon).", "rev-vdW-DF2 single point in our DFT code, with a search for lower electronic states, 2 runs (154 to 158 atoms): 39 to 110 s each on 16 vCPUs (AMD EPYC, Intel Xeon).", "RPBE single point in our DFT code, with a search for lower electronic states, 2 runs (154 to 158 atoms): 20 s each on 16 vCPUs (AMD EPYC).", "HSE06-D3(BJ) single point in our DFT code, with a search for lower electronic states (154 atoms): 27 s on one H100.", "ωB97M-V single point in our DFT code, with a search for lower electronic states (154 atoms): 37 s on one H100.", "rev-vdW-DF2 single point of a molecule in our DFT code, with a search for lower electronic states, 3 runs (4 to 8 atoms): 10 to 12 s each on 8 vCPUs (AMD EPYC).", "RPBE single point of a molecule in our DFT code, with a search for lower electronic states, 3 runs (4 to 8 atoms): 6 to 7 s each on 8 vCPUs (AMD EPYC).", "HSE06-D3(BJ) single point of a molecule in our DFT code, with a search for lower electronic states, 3 runs (4 to 8 atoms): 11 to 15 s each on 8 vCPUs (AMD EPYC).", "ωB97M-V single point of a molecule in our DFT code, with a search for lower electronic states, 3 runs (4 to 8 atoms): 29 to 38 s each on 8 vCPUs (AMD EPYC).", "HSE06-D3(BJ) single point in our DFT code, with a search for lower electronic states (158 atoms): 12 s on one H200.", "ωB97M-V single point in our DFT code, with a search for lower electronic states (158 atoms): 28 s on one H200.", "rev-vdW-DF2 single points on 4 structures in our DFT code, with a search for lower electronic states (166 atoms): 166 s on 16 vCPUs (AMD EPYC).", "RPBE single points on 4 structures in our DFT code, with a search for lower electronic states (166 atoms): 83 s on 16 vCPUs (AMD EPYC).", "HSE06-D3(BJ) single points on 4 structures in our DFT code, with a search for lower electronic states (166 atoms): 45 s on one H100.", "ωB97M-V single points on 4 structures in our DFT code, with a search for lower electronic states (166 atoms): 84 s on one H100.", "r²SCAN+rVV10 force constants by finite differences in our DFT code, 5 runs (154 to 166 atoms): 329 to 1,534 s each on 16 vCPUs (AMD EPYC, AMD EPYC 9755, Intel Xeon, Intel Xeon 6975P-C).", "r²SCAN+rVV10 force constants by finite differences in our DFT code, 3 runs (4 to 8 atoms): 44 to 66 s each on 8 vCPUs (AMD EPYC)."]}